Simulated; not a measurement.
{"formula": "K2PbNi(NO2)6", "space_group": "Fm-3", "property": "phonon spectrum", "method": {"name": "harmonic phonons by finite displacements in r²SCAN+U", "program": "The DFT code for the forces and phonopy 4.13 for the interpolation, with our own scripts for the force constants and sums", "known_error": "In our tests of r²SCAN on magnetic insulators, mostly with a U, the highest optical frequency at Γ, without any longitudinal shift, was typically 1% from the measured one and at worst 35% (17 crystals), and the entropy, which lacks the spins' part, up to 22% too low (4)."}, "notes": ["The force constants are from frozen waves at 3 distinct wavevectors, on a superlattice that is at least 14 Å across.", "The LO–TO splitting is from Born charges and ε∞ found by perturbation theory with PBEsol+U, on the crystal as relaxed in PBEsol+U, with a U of 6.2 eV on Ni, so the longitudinal modes and the highest frequency are less sure than the rest.", "The sums over the modes are given whether or not the crystal survives to each temperature, and leave out anharmonicity, thermal expansion and the spins' part.", "An instability between the calculated wavevectors could be missed, as could a weak one to a uniform strain.", "The Debye temperature is that of a Debye spectrum with the same mean frequency, and can lie far from the usual one, which rests on the sound waves.", "The dispersion's lines are in the reciprocal axes of the conventional cell, and run from Γ up to the wave that doubles the primitive cell. A point with * is interpolated, which is least sure for the lowest branches, and can make a real mode imaginary. At ζ = 0 the longitudinal modes have their shift for that direction.", "The vibrations are calculated without spin–orbit coupling, which can shift them with such heavy atoms.", "The remaining notes are on the crystal's structure and ground state.", "In our tests on oxides of divalent Mn or Ni, the gap in r²SCAN with a U was mostly too narrow, by up to 1.8 eV.", "r²SCAN+U can choose the wrong magnetic order, or give one to a crystal that really has none."], "caution": "The crystal's structure or ground state is in some doubt; see the notes after the results.", "structure": {"cell": {"a": 10.564}, "sites": [["K", "8c", 0.25, 0.25, 0.25], ["Pb", "4a", 0, 0, 0], ["Ni", "4b", 0.5, 0.5, 0.5], ["N", "24e", 0.303, 0, 0], ["O", "48h", 0, 0.1009, 0.2422]], "relaxed_in": "r²SCAN+U (U = 2.4 eV on Ni)", "starting_structure": "a measured one from the Crystallography Open Database"}, "values": {"has_imaginary_modes": false, "highest_frequency_cm-1": 1398, "optical_frequencies_at_gamma_cm-1": [71, 71, 71, 72, 72, 72, 83, 83, 86, 86, 86, 101, 101, 101, 108, 108, 108, 125, 125, 125, 158, 158, 158, 164, 164, 164, 174, 221, 221, 234, 234, 234, 248, 248, 248, 282, 290, 290, 290, 399, 399, 399, 422, 422, 422, 838, 838, 838, 840, 840, 853, 1342, 1342, 1342, 1362, 1362, 1362, 1366, 1366, 1371, 1371, 1371, 1398], "frequencies_at_zone_boundary_cm-1": {"X": [44, 44, 60, 63, 64, 66, 68, 69, 74, 78, 89, 94, 99, 102, 103, 103, 108, 108, 109, 124, 127, 132, 134, 135, 136, 136, 163, 165, 169, 170, 222, 233, 243, 244, 246, 246, 247, 248, 273, 287, 287, 290, 399, 400, 401, 421, 422, 422, 838, 839, 839, 839, 843, 849, 1341, 1343, 1344, 1364, 1366, 1368, 1369, 1371, 1373, 1373, 1388, 1394], "L": [54, 54, 62, 64, 64, 78, 78, 81, 83, 83, 87, 92, 92, 94, 99, 99, 103, 104, 104, 113, 135, 135, 138, 145, 145, 147, 158, 168, 168, 176, 200, 200, 236, 239, 239, 253, 253, 266, 268, 294, 294, 308, 400, 400, 400, 422, 422, 422, 836, 836, 842, 842, 847, 847, 1350, 1350, 1355, 1355, 1366, 1368, 1368, 1368, 1370, 1370, 1383, 1396]}, "dispersion_cm-1": {"(ζ, 0, 0)": {"ζ = 0": [0, 0, 0, 71, 71, 71, 72, 72, 78, 83, 83, 86, 86, 86, 101, 101, 108, 108, 108, 125, 125, 125, 135, 159, 159, 159, 164, 164, 165, 174, 221, 221, 234, 234, 247, 248, 248, 248, 282, 290, 290, 304, 399, 399, 399, 422, 422, 422, 839, 839, 840, 840, 841, 853, 1342, 1342, 1362, 1362, 1362, 1366, 1366, 1369, 1371, 1371, 1373, 1398], "ζ = 1/2*": [27, 31, 63, 66, 67, 67, 71, 73, 78, 81, 83, 89, 91, 97, 104, 104, 108, 108, 109, 113, 127, 128, 129, 145, 150, 155, 167, 168, 168, 168, 217, 223, 234, 235, 244, 245, 248, 255, 277, 291, 292, 302, 399, 400, 400, 422, 422, 422, 838, 839, 839, 840, 844, 851, 1342, 1342, 1353, 1365, 1366, 1367, 1368, 1369, 1370, 1372, 1379, 1397], "ζ = 1": [44, 44, 60, 63, 64, 66, 68, 69, 74, 78, 89, 94, 99, 102, 103, 103, 108, 108, 109, 124, 127, 132, 134, 135, 136, 136, 163, 165, 169, 170, 222, 233, 243, 244, 246, 246, 247, 248, 273, 287, 287, 290, 399, 400, 401, 421, 422, 422, 838, 839, 839, 839, 843, 849, 1341, 1343, 1344, 1364, 1366, 1368, 1369, 1371, 1373, 1373, 1388, 1394]}, "(ζ, ζ, 0)": {"ζ = 0": [0, 0, 0, 71, 71, 71, 72, 72, 78, 83, 83, 86, 86, 86, 101, 101, 108, 108, 108, 125, 125, 125, 135, 159, 159, 159, 164, 164, 165, 174, 221, 221, 234, 234, 247, 248, 248, 248, 282, 290, 290, 304, 399, 399, 399, 422, 422, 422, 839, 839, 840, 840, 841, 853, 1342, 1342, 1362, 1362, 1362, 1366, 1366, 1369, 1371, 1371, 1373, 1398], "ζ = 1/2*": [41, 53, 63, 64, 66, 70, 77, 80, 81, 82, 85, 88, 92, 93, 97, 104, 106, 106, 111, 116, 129, 129, 135, 143, 149, 151, 154, 165, 172, 172, 199, 219, 236, 238, 244, 246, 251, 262, 272, 292, 293, 304, 400, 400, 400, 422, 422, 422, 835, 839, 839, 842, 846, 849, 1342, 1351, 1354, 1355, 1366, 1367, 1369, 1370, 1370, 1377, 1379, 1396], "ζ = 1": [44, 44, 60, 63, 64, 66, 68, 69, 74, 78, 89, 94, 99, 102, 103, 103, 108, 108, 109, 124, 127, 132, 134, 135, 136, 136, 163, 165, 169, 170, 222, 233, 243, 244, 246, 246, 247, 248, 273, 287, 287, 290, 399, 400, 401, 421, 422, 422, 838, 839, 839, 839, 843, 849, 1341, 1343, 1344, 1364, 1366, 1368, 1369, 1371, 1373, 1373, 1388, 1394]}, "(ζ, ζ, ζ)": {"ζ = 0": [0, 0, 0, 71, 71, 71, 72, 72, 78, 83, 83, 86, 86, 86, 101, 101, 108, 108, 108, 125, 125, 125, 135, 159, 159, 159, 164, 164, 165, 174, 221, 221, 234, 234, 247, 248, 248, 248, 282, 290, 290, 304, 399, 399, 399, 422, 422, 422, 839, 839, 840, 840, 841, 853, 1342, 1342, 1362, 1362, 1362, 1366, 1366, 1369, 1371, 1371, 1373, 1398], "ζ = 1/4*": [34, 34, 50, 68, 68, 68, 75, 75, 80, 80, 80, 90, 93, 93, 100, 100, 104, 104, 109, 126, 128, 129, 129, 153, 153, 154, 166, 167, 167, 172, 208, 208, 239, 241, 241, 249, 249, 257, 277, 292, 292, 306, 399, 399, 399, 422, 422, 422, 836, 836, 842, 842, 843, 851, 1345, 1345, 1360, 1360, 1364, 1367, 1367, 1368, 1370, 1370, 1377, 1397], "ζ = 1/2": [54, 54, 62, 64, 64, 78, 78, 81, 83, 83, 87, 92, 92, 94, 99, 99, 103, 104, 104, 113, 135, 135, 138, 145, 145, 147, 158, 168, 168, 176, 200, 200, 236, 239, 239, 253, 253, 266, 268, 294, 294, 308, 400, 400, 400, 422, 422, 422, 836, 836, 842, 842, 847, 847, 1350, 1350, 1355, 1355, 1366, 1368, 1368, 1368, 1370, 1370, 1383, 1396]}}, "density_of_states": {"bin_width_cm-1": 100, "percent_of_modes": [23, 23, 17, 4, 6, 0, 0, 0, 9, 0, 0, 0, 0, 18]}, "mean_frequency_cm-1": 457, "mean_frequency_by_element_cm-1": {"K": 77, "Pb": 76, "Ni": 221, "N": 744, "O": 427}, "debye_temperature_of_the_mean_frequency_K": 876, "widest_gap_cm-1": 488, "branch_groups": [{"branches": 30, "range_cm-1": [0, 176], "kinetic_energy_percent": {"O": 56, "K": 20}}, {"branches": 12, "range_cm-1": [199, 308], "kinetic_energy_percent": {"O": 69, "N": 17, "Ni": 13}}, {"branches": 3, "range_cm-1": [399, 401], "kinetic_energy_percent": {"N": 79, "O": 21}}, {"branches": 3, "range_cm-1": [421, 422], "kinetic_energy_percent": {"N": 79, "O": 17}}, {"branches": 6, "range_cm-1": [835, 853], "kinetic_energy_percent": {"O": 80, "N": 20}}, {"branches": 12, "range_cm-1": [1341, 1398], "kinetic_energy_percent": {"N": 58, "O": 42}}], "zero_point_energy_meV_per_atom": 84.9, "vibrational_free_energy_meV_per_atom": {"50 K": 84, "100 K": 81, "200 K": 67, "298 K": 44, "600 K": -57, "1000 K": -244}, "vibrational_entropy_J_per_K_mol_atoms": {"50 K": 3.2, "100 K": 9.1, "200 K": 18.5, "298 K": 25.1, "600 K": 38.8, "1000 K": 50.2}, "isochoric_heat_capacity_J_per_K_mol_atoms": {"50 K": 6.0, "100 K": 11.2, "200 K": 15.6, "298 K": 17.7, "600 K": 21.4, "1000 K": 23.3}, "isochoric_specific_heat_at_298_K_J_per_g_K": 0.626, "mean_on_site_force_constant_N_per_m": {"K": 15, "Pb": 90, "Ni": 205, "N": 683, "O": 358}, "rms_displacement_along_one_axis_at_298_K_Å": {"K": 0.194, "Pb": 0.103, "Ni": 0.094, "N": 0.117, "O": 0.154}, "rms_displacement_along_one_axis_at_0_K_Å": {"K": 0.077, "Pb": 0.036, "Ni": 0.043, "N": 0.061, "O": 0.077}}, "ground_state": {"method": "r²SCAN+U", "program": "dft", "energy_above_hull_meV_per_atom": 112, "magnetic_order": "ferromagnetic", "kind_of_order_is_decided_in_this_method": false}, "notes_on_the_results": {"notes": ["The optical frequencies at Γ are without the shift of the longitudinal modes, which takes none above the highest.", "The zone's boundary is listed only where a wave doubles the cell. The softest mode there has 54% of its kinetic energy on Pb, 27% on O and 11% on N, and moves the atoms mostly across the wavevector.", "The forces are those of its calculated ferromagnetic order at 0 K.", "The remaining notes are on the crystal's structure and ground state.", "The magnetic order is undecided, since the lowest states are too close to rank with confidence. The spins lie 7.5 Å or more apart and hardly couple, so they would be paramagnetic at all but the lowest temperatures.", "The gap depends on the order: in r²SCAN+U and on the same k-points, another state, with opposed spins and no net moment, has a gap that is 0.23 eV wider."]}, "run_times": {"this_property": ["r²SCAN+U single point (22 atoms, 128 k-points, spin-polarised): 31 s on 4 vCPUs (AMD EPYC).", "r²SCAN+U single point, 31 runs (spin-polarised): from 30 s (22 atoms, 128 k-points) to 94 s (44 atoms, 64 k-points) on 16 vCPUs (AMD EPYC), summing to 34 min.", "PBEsol+U single point (22 atoms, 3×3×3 k-mesh, spin-polarised): 8 s on 4 vCPUs (AMD EPYC).", "PBEsol+U relaxation (22 atoms, 3×3×3 k-mesh, spin-polarised, 6 steps): 18 s on 4 vCPUs (AMD EPYC).", "PBEsol+U relaxation (22 atoms, 5×5×5 k-mesh, spin-polarised, 2 steps): 8 s on 16 vCPUs (AMD EPYC).", "PBEsol+U single point with band energies (22 atoms, 5×5×5 k-mesh, bands at 21 k-points, spin-polarised): 9 s on 16 vCPUs (AMD EPYC).", "PBEsol+U single point with band energies (22 atoms, 5×5×5 k-mesh, bands at 4 k-points, spin-polarised): 15 s on 4 vCPUs (AMD EPYC).", "PBEsol+U DFPT permittivity and Born charges with their ground state (22 atoms, 4×4×4 k-mesh, further k-points of its own for the field's response, spin-polarised): 38 s on 16 vCPUs (AMD EPYC).", "phonopy, phonon spectrum and thermal properties from given force constants (22 atoms): 6 s on 4 vCPUs (AMD EPYC).", "phonopy, phonon density of states from given force constants (22 atoms): 4 s on 4 vCPUs (AMD EPYC).", "phonopy, phonon dispersion from given force constants (22 atoms): 3 s on 4 vCPUs (AMD EPYC).", "Together these used 9.5 vCPU-hours."]}}